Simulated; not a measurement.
{"formula": "Bi2CoPd3O8", "space_group": "P-1", "property": "Bader charges", "method": {"name": "r²SCAN+U (U = 2.3 eV on Co), with Bader's analysis of the density", "program": "our DFT code", "known_error": "In our tests on over 100 crystals, our DFT code's and VASP's mean charges of an element differed by 0.01 e in the median, and by about 0.3 e at most, in perchlorates, where our DFT code's match a calculation with all the electrons."}, "notes": ["Sites are numbered by element in the order of the structure's list, and are given only where an element's atoms differ by 0.05 e or more.", "A Bader charge is not an oxidation state: in a salt it's usually smaller, and in an alloy it also counts how the atoms share the space.", "Our own script averages the atoms' charges, and gives any maximum of the density on a bond between two like atoms of a non-metal or metalloid to those atoms.", "Electrons between the atoms, as in an electride, count as an atom's unless the density has a maximum there.", "The values leave out spin–orbit coupling."], "caution": "The crystal's structure or ground state is in some doubt; see the notes after the results.", "values": {"mean_charges_e": {"Bi": 1.93, "Co": 1.5, "Pd": 0.97, "O": -1.03}, "charges_of_unlike_sites_e": {"Pd1": 0.9, "Pd2": 1.0, "Pd3": 1.02, "O1": -1.07, "O2": -0.97, "O3": -1.02, "O4": -1.07}, "mean_basin_volumes_Å3": {"Bi": 17.8, "Co": 7.2, "Pd": 13.9, "O": 10.8}}, "structure": {"cell": {"a": 5.433, "b": 5.915, "c": 6.503, "alpha": 114.77, "beta": 96.78, "gamma": 109.14}, "sites": [["Bi", "2i", 0.3623, 0.7546, 0.6592], ["Co", "1a", 0, 0, 0], ["Pd", "1b", 0, 0, 0.5], ["Pd", "1c", 0, 0.5, 0], ["Pd", "1e", 0.5, 0.5, 0], ["O", "2i", 0.0213, 0.3534, 0.231], ["O", "2i", 0.1376, 0.903, 0.2199], ["O", "2i", 0.3405, 0.358, 0.6514], ["O", "2i", 0.3644, 0.1445, 0.9942]], "relaxed_in": "r²SCAN+U (U = 2.3 eV on Co)", "starting_structure": "a guess, made by putting other elements into another crystal's structure, and relaxing or resizing it with learned potentials"}, "ground_state": {"method": "r²SCAN+U", "program": "our DFT code", "energy_above_hull_meV_per_atom": 0, "magnetic_order": "none"}, "notes_on_the_results": {"notes": ["The remaining notes are on the crystal's structure and ground state.", "The ground state's Fermi level lies about 0.8 eV below a gap of about 0.5 eV, with 1 hole between them for every 14 atoms.", "The crystal comes out as a metal with its U, which suits insulators: a U favours moments, and an order of charges or orbitals that would open a gap can be missed."]}, "run_times": {"this_property": ["Our DFT code, r²SCAN+U single point with Bader charges (14 atoms, 576 k-points): 53 s on 16 vCPUs (AMD EPYC)."]}}